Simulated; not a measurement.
{"subject": "Si₃Ge with Ga on 2.08% of the Ge sites (2.5×10²⁰ cm⁻³)", "series": ["Dopants on 2.08% of the Ge sites of Si₃Ge (2.5×10²⁰ cm⁻³)", "Ga on Ge in Si₃Ge"], "host": {"name": "Si₃Ge", "space_group": "P-4m2", "conventional_vectors_ang": {"a": [0.0, -3.886, 0.0], "b": [3.886, 0.0, 0.0], "c": [0.0, 0.0, 5.493]}, "about": "Its lattice was relaxed beforehand in our DFT code, with r²SCAN. It's an ordered model of an alloy whose real crystals are usually disordered.", "conduction_edge_at": "M", "valence_edge_at": "Γ"}, "cell": {"about": "One neutral dopant in a periodic cell with the undoped lattice, so the dopants form an ordered array, all of them substitutional, with no pairs, clusters or compensating defects. It doesn't show whether so much can be dissolved, or how much of it would be active in a real sample. In particular, one neutral dopant can't form a negative DX centre by taking another's electron.", "formula": "Ge47Si144Ga", "nearest_dopants_apart_ang": 15.5, "vectors_ang": [[15.542, 0.0, 0.0], [0.0, 15.542, 0.0], [0.0, 0.0, 16.478]]}, "structure": {"method": "r²SCAN in VASP 6.6.1 (our patched build), on a k-mesh of 3×3×3, through Γ, with our own optimiser. PBEsol first relaxed 6 starts with no symmetry in a cell of 64 atoms: the dopant on its site, with its neighbours moved out or in, with a bond broken in either of two ways, and shaken. r²SCAN then relaxed the lowest few there, each with the symmetry that it nearly had, and the best once more with no symmetry and a bond stretched. The lowest, and up to three others that might be lower at this concentration, were then relaxed in this cell. A form with less symmetry is taken only if it's lower by about 0.03 eV. In r²SCAN, a dopant whose valence differs from the replaced atom's began with a moment, and unless one is given lost it, or was lower without it. A hybrid's own relaxation, which wasn't run, might trap a carrier that this leaves free.", "site": "Ge site, beside 4 Si", "point_group": "-42m", "keeps_the_site's_symmetry": true, "dopant's_move_ang": 0.0, "bonds_ang": ["Si 2.382", "Si 2.382", "Si 2.382", "Si 2.382"], "the_replaced_atom's_bonds_ang": ["Si 2.396", "Si 2.396", "Si 2.396", "Si 2.396"], "atoms_near_the_dopant_ang": ["Ga 0.000 0.000 0.000", "Si 0.000 1.927 1.399", "Si 1.927 0.000 -1.399", "Si 0.000 -1.927 1.399", "Si -1.927 0.000 -1.399", "Ge 0.000 3.877 0.013", "Ge 0.000 -3.877 0.013", "Ge 3.877 0.000 -0.013", "Ge -3.877 0.000 -0.013", "Si 1.931 1.952 2.747", "Si 1.952 1.931 -2.747", "Si 1.931 -1.953 2.747", "Si 1.952 -1.931 -2.747", "Si -1.931 1.952 2.747", "Si -1.953 1.931 -2.747", "Si -1.931 -1.953 2.747", "Si -1.953 -1.931 -2.747"]}, "lattice_strain": {"method": "r²SCAN in VASP 6.6.1 (our patched build): the doped cell's stress, less the undoped cell's and corrected for the plane waves' cutoff and the forces left on its atoms, over the host's stiffness. This is the strain that would free the cell, to first order, averaged over the dopant's orientations. It includes the free carriers' own effect. The bands below are at the undoped lattice, and the gap's further change is the undoped host's under this strain, in r²SCAN.", "known_error": "Against measured lattices, for 17 dopants in Si, Ge, diamond, GaAs, GaSb and two oxides, the median error in the strain over the dopants' density was 0.25 Å³, or 9%, with every sign right, which passed our check. In those oxides, Nb's in SrTiO₃ was 1% too large, and Sn's in In₂O₃ 37% too small. It has no layered host.", "mean_linear_strain_percent": 0.004, "by_axis_percent": {"across c": -0.018, "along c": 0.047}, "linear_strain_over_the_dopants'_density_ang3": 0.15, "gap's_further_change_eV": -0.003}, "bands": {"method": "Each method is a self-consistent run in VASP 6.6.1 (our patched build) on the structure above, with a Gaussian smearing of 0.08 eV and no spin–orbit coupling. Our own script unfolds its orbitals by projecting them on the host's Bloch states. A doped cell's band edge is where most of the weight of the host's edge state has gone, so the dopant's own states may lie in the gap beyond it. Where the dopant splits degenerate states, an edge or valley is the mean of those that fold onto one k-point of the cell. Changes are from the same cell with no dopant, and an edge's own shift is against the mean potential at the cores of the host's atoms beyond the dopant's neighbours. A share on an atom is that of the weight within all the atoms' spheres. Carriers count as free where over half of their orbital (or 35%, if that gives a whole number of them) lies on the host's few states nearest the edge, or nearly all on its nearest dozen, and the edge itself holds some. Two filled orbitals that share one such state evenly count as one. The plane waves reach 430 eV, with the PAW files Ga_d_GW, Ge_GW and Si_GW. The undoped host's Fermi surface for that many carriers comes from fine k-meshes of its primitive cell, in the same method, at 0 K, and gives the rigid bands' values. The unfolded band's shift and slope at 4 pairs of k-points then give the values with the dopant, and those with the same carriers in a uniform background in its place. Those points lie away from the array's Bragg planes, on HSE06's surface for the nearest of 0.5, 1, 2 or 3 carriers in the cell. An ordered array also slows an orbital just by mixing in the host's states that it folds nearby, as a random alloy wouldn't. So the slope is divided by that which the same mixture of up to 14 of the nearest would have in the rigid bands. The Fermi level and the edges keep the array's repulsion between those states, except among nearly level ones, whose mean is taken. The optical mass is ne²/ε₀ωp², with ωp unscreened, so a measured plasma edge lies lower by about √ε∞. It has no enhancement by phonons. None of these functionals has the carriers' dynamical screening, which narrows a real doped crystal's gap, and only the hybrid has part of their exchange. The array folds host states near the valence edge onto each other, and the dopant's self-consistent potential mixes them. The scattering potential is the root-mean-square matrix element between those that first become nearly level, about 0.08 eV from the edge and 0.40 Å⁻¹ apart, times the cell's volume. Where a second band is nearly level at the same wavevector, the mean includes the element with it too, which may be zero by symmetry. In the Born approximation the rate of scattering between them goes as its square. It isn't a mobility, and says nothing of scattering between other states. It's left out where the dopant mixes them strongly with further levels.", "known_error": "The masses missed our check against measured plasma energies: for 10 pairs of host and dopant, HSE06's median error was 32%, and the meta-GGAs' 19 to 34%. In HSE06, Mo in In₂O₃ got no mass, and counts as a miss. P in Ge was within 1%, Sn in In₂O₃ about 10% too light, C in GaAs 45% too heavy, and Nb in SrTiO₃ 65% too light. Two labs' masses for Al in ZnO themselves differ by a factor of 1.8. The rise of the absorption edge, or of the Fermi level over the valence edge, missed our check: for 10 donors in oxides and GaN, HSE06's was always above the measured one, by a median of 0.24 eV, or 82%, and the meta-GGAs' by 0.23 to 0.29 eV. It had the right order in 39 of the 41 pairs of one lab's samples that differ by over 0.05 eV. The gap's narrowing by carriers missed our check: for Si in β-Ga₂O₃ and Zn in GaAs, HSE06 gave only about 12% of that inferred from measurements, and the meta-GGAs about 5%. In our tests on F in ZnO and Al in Si, a cutoff of 620 eV with finer grids moved the meta-GGAs' change of gap, Fermi level and mass by at most 1%. For Al in 54 atoms of Si, a finer k-mesh moved HSE06's by 3%, 1% and under 1%. The array's shape matters. For 147 dopants in two shapes of cell, scaled to one concentration, r²SCAN's change of gap differed by a median of 0.012 eV (28% of it), and for one in ten by over 0.04 eV, or more than its own size. Between two shapes of cell, for 120 donors and acceptors in r²SCAN, the dopant's effect on the Fermi level differed by a median of 0.006 eV (2% of its depth), and for one in ten by over 0.04 eV (9%). Its effect on the mass differed by under 4% of the mass for nine in ten.", "r²SCAN, a meta-GGA": {"k_mesh": "3×3×3, through Γ", "spin": "It was run without spin.", "outcome": "Each dopant gives 1 free hole to the host's valence band, or 2.5×10²⁰ cm⁻³.", "undoped_gap_eV": 0.553, "gap_change_eV": -0.033, "conduction_edge": {"shift_eV": 0.023, "weight_kept_percent": 99, "on_the_dopant_percent": 0.6}, "valence_edge": {"shift_eV": 0.056, "weight_kept_percent": 93, "on_the_dopant_percent": 2.7}, "next_valleys": [{"band": "conduction", "at": "0.33 of the way from Γ to Z", "from_the_edge_when_undoped_eV": 0.189, "change_eV": -0.006}], "free_holes": {"with_the_dopant": {"fermi_level_below_the_valence_edge_eV": 0.156, "fermi_level_below_the_conduction_edge_eV": 0.675, "optical_mass_in_electron_masses": 0.315, "unscreened_plasma_energy_eV": 1.05}, "undoped_in_a_uniform_background": {"gap_change_eV": 0.005, "fermi_level_below_the_valence_edge_eV": 0.147, "optical_mass_in_electron_masses": 0.311, "unscreened_plasma_energy_eV": 1.06}, "undoped_with_rigid_bands": {"fermi_level_below_the_valence_edge_eV": 0.147, "optical_mass_in_electron_masses": 0.311, "optical_mass_by_axis": {"across c": 0.312, "along c": 0.308}, "unscreened_plasma_energy_eV": 1.06, "states_at_the_fermi_level_per_eV_cm3": 2.9e+21}, "rigid_bands'_change_with_spin_orbit_coupling": {"fermi_level's_depth_eV": 0.035, "optical_mass_percent": 12}}, "band_at_the_fermi_surface": {"slope_over_the_undoped_band's": 0.99, "at_each_pair_of_k_points": [0.97, 0.99, 0.99, 0.99], "with_only_the_seven_nearest_put_down_to_the_array": 0.98, "with_the_array's_own_slowing": 0.96, "weight_kept_percent": 95, "on_the_dopant_percent": 2.2, "mostly_in_its_shell": "p", "on_the_replaced_atom_when_undoped_percent": 0.7}, "scattering_potential_for_holes_eV_ang3": 200.0}, "TASK, a meta-GGA made for band gaps": {"k_mesh": "3×3×3, through Γ", "spin": "It was run without spin.", "outcome": "Each dopant gives 1 free hole to the host's valence band, or 2.5×10²⁰ cm⁻³.", "undoped_gap_eV": 0.756, "gap_change_eV": -0.037, "conduction_edge": {"shift_eV": 0.025, "weight_kept_percent": 99, "on_the_dopant_percent": 0.6}, "valence_edge": {"shift_eV": 0.062, "weight_kept_percent": 94, "on_the_dopant_percent": 2.6}, "next_valleys": [{"band": "conduction", "at": "0.33 of the way from Γ to Z", "from_the_edge_when_undoped_eV": 0.254, "change_eV": -0.007}], "free_holes": {"with_the_dopant": {"fermi_level_below_the_valence_edge_eV": 0.172, "fermi_level_below_the_conduction_edge_eV": 0.892, "optical_mass_in_electron_masses": 0.285, "unscreened_plasma_energy_eV": 1.1}, "undoped_in_a_uniform_background": {"gap_change_eV": 0.006, "fermi_level_below_the_valence_edge_eV": 0.164, "optical_mass_in_electron_masses": 0.281, "unscreened_plasma_energy_eV": 1.11}, "undoped_with_rigid_bands": {"fermi_level_below_the_valence_edge_eV": 0.164, "optical_mass_in_electron_masses": 0.281, "optical_mass_by_axis": {"across c": 0.282, "along c": 0.279}, "unscreened_plasma_energy_eV": 1.11, "states_at_the_fermi_level_per_eV_cm3": 2.6e+21}}, "band_at_the_fermi_surface": {"slope_over_the_undoped_band's": 0.99, "at_each_pair_of_k_points": [0.97, 0.99, 0.99, 0.99], "with_only_the_seven_nearest_put_down_to_the_array": 0.98, "with_the_array's_own_slowing": 0.96, "weight_kept_percent": 95, "on_the_dopant_percent": 2.2, "mostly_in_its_shell": "p", "on_the_replaced_atom_when_undoped_percent": 0.7}, "scattering_potential_for_holes_eV_ang3": 220.0}, "LAK, a meta-GGA made for gaps and bonding": {"k_mesh": "3×3×3, through Γ", "spin": "It was run without spin.", "outcome": "Each dopant gives 1 free hole to the host's valence band, or 2.5×10²⁰ cm⁻³.", "undoped_gap_eV": 0.929, "gap_change_eV": -0.039, "conduction_edge": {"shift_eV": 0.023, "weight_kept_percent": 99, "on_the_dopant_percent": 0.5}, "valence_edge": {"shift_eV": 0.063, "weight_kept_percent": 92, "on_the_dopant_percent": 3.0}, "next_valleys": [{"band": "conduction", "at": "0.33 of the way from Γ to Z", "from_the_edge_when_undoped_eV": 0.156, "change_eV": -0.006}], "free_holes": {"with_the_dopant": {"fermi_level_below_the_valence_edge_eV": 0.152, "fermi_level_below_the_conduction_edge_eV": 1.042, "optical_mass_in_electron_masses": 0.33, "unscreened_plasma_energy_eV": 1.02}, "undoped_in_a_uniform_background": {"gap_change_eV": 0.005, "fermi_level_below_the_valence_edge_eV": 0.143, "optical_mass_in_electron_masses": 0.325, "unscreened_plasma_energy_eV": 1.03}, "undoped_with_rigid_bands": {"fermi_level_below_the_valence_edge_eV": 0.143, "optical_mass_in_electron_masses": 0.324, "optical_mass_by_axis": {"across c": 0.325, "along c": 0.324}, "unscreened_plasma_energy_eV": 1.03, "states_at_the_fermi_level_per_eV_cm3": 2.9e+21}}, "band_at_the_fermi_surface": {"slope_over_the_undoped_band's": 0.98, "at_each_pair_of_k_points": [0.96, 0.98, 0.99, 0.99], "with_only_the_seven_nearest_put_down_to_the_array": 0.97, "with_the_array's_own_slowing": 0.95, "weight_kept_percent": 94, "on_the_dopant_percent": 2.5, "mostly_in_its_shell": "p", "on_the_replaced_atom_when_undoped_percent": 0.7}, "scattering_potential_for_holes_eV_ang3": 220.0}, "no_result": {"HSE06": "It wasn't run in this cell."}, "agreement": "The methods agree on the number of free carriers. At the undoped lattice the gap narrows in r²SCAN, TASK and LAK. Against the rigid bands', the optical mass changes by no more than 8% in r²SCAN, TASK and LAK."}, "run_times": ["PBEsol relaxation of a doped cell in VASP, 6 runs (64 atoms): 235 to 477 s each on 8 vCPUs (AMD EPYC).", "r²SCAN relaxation of a doped cell in VASP, 3 runs (64 to 192 atoms): 430 to 2,807 s each on 32 vCPUs (AMD EPYC).", "r²SCAN bands of the doped cell in VASP (192 atoms): 4,488 s on 32 vCPUs (AMD EPYC).", "r²SCAN bands of the undoped cell in VASP (192 atoms): 2,891 s on 32 vCPUs (AMD EPYC).", "r²SCAN bands of the undoped cell with carriers in a uniform background in VASP (192 atoms): 2,981 s on 32 vCPUs (Intel Xeon).", "TASK bands of the doped cell in VASP (192 atoms): 2,159 s on 32 vCPUs (Intel Xeon).", "TASK bands of the undoped cell in VASP (192 atoms): 2,824 s on 32 vCPUs (AMD EPYC).", "TASK bands of the undoped cell with carriers in a uniform background in VASP (192 atoms): 3,414 s on 32 vCPUs (AMD EPYC).", "LAK bands of the doped cell in VASP (192 atoms): 2,554 s on 32 vCPUs (AMD EPYC).", "LAK bands of the undoped cell in VASP (192 atoms): 2,602 s on 32 vCPUs (AMD EPYC).", "LAK bands of the undoped cell with carriers in a uniform background in VASP (192 atoms): 3,562 s on 32 vCPUs (Intel Xeon).", "r²SCAN stress of the doped cell in VASP (192 atoms): 4,785 s on 32 vCPUs (AMD EPYC).", "r²SCAN stress of the undoped cell in VASP (192 atoms): 3,277 s on 32 vCPUs (AMD EPYC)."]}